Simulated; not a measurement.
{"formula": "KNb2PS10", "space_group": "Pca2_1", "property": "band gap under pressure", "method": {"name": "r²SCAN+rVV10, from cells of slightly less and more volume with the shape and atoms relaxed, at 0 K", "program": "dft", "known_error": "In our tests of r²SCAN on nine mostly stiff crystals without moments, the gap's dE/d ln V was on average 1.0 eV from the measured one and its dE/dP 7 meV per GPa, though a soft crystal's error per GPa can be many times that."}, "notes": ["The remaining notes are on the crystal's structure and ground state.", "The gap in r²SCAN+rVV10 is typically 20 to 30% too narrow, by our tests."], "structure": {"cell": {"a": 13.027, "b": 7.484, "c": 13.308}, "sites": [["K", "4a", 0.1183, 0.002, 0], ["Nb", "4a", 0.0249, 0.5521, 0.2346], ["Nb", "4a", 0.1842, 0.5722, 0.7356], ["P", "4a", 0.1608, 0.9028, 0.3128], ["S", "4a", 0.0327, 0.8966, 0.222], ["S", "4a", 0.0503, 0.6329, 0.8717], ["S", "4a", 0.0539, 0.6548, 0.6076], ["S", "4a", 0.0996, 0.397, 0.5971], ["S", "4a", 0.1082, 0.3795, 0.867], ["S", "4a", 0.1504, 0.0869, 0.4187], ["S", "4a", 0.1683, 0.6414, 0.3669], ["S", "4a", 0.1708, 0.5552, 0.1055], ["S", "4a", 0.1756, 0.3394, 0.2002], ["S", "4a", 0.2065, 0.9153, 0.7301]], "relaxed_in": "r²SCAN+rVV10", "starting_structure": "a calculated one from the Materials Project"}, "values": {"gap_slope_with_pressure_meV_per_GPa": -78.6, "gap_slope_with_log_volume_eV": 1.55, "least_direct_gap_slope_with_log_volume_eV": 1.46, "hydrostatic_bulk_modulus_GPa": 19.8}, "ground_state": {"method": "r²SCAN+rVV10", "program": "dft", "energy_above_hull_meV_per_atom": 0, "band_gap_eV": 1.64, "magnetic_order": "none"}, "notes_on_the_results": {"notes": ["With 2% less and more volume (steps of 0.02 in ln V), and the shape and atoms relaxed, the pressure changes by +0.43 and −0.36 GPa, which is a bulk modulus of 19.8 GPa. Each 1% of volume changes a by 0.07%, b by 0.51% and c by 0.42%.", "The r²SCAN+rVV10 gap changes by −32 meV when squeezed and by +30 meV when stretched, so dE/d ln V is 1.55 eV and dE/dP is −78.6 meV per GPa.", "The least direct gap changes by −31 meV when squeezed and by +28 meV when stretched, so its dE/d ln V is 1.46 eV and its dE/dP is −74.1 meV per GPa."]}, "run_times": {"this_property": ["r²SCAN+rVV10 relaxation in a fixed cell, 6 runs (56 atoms, 45 k-points): from 93 s (3 steps) to 5.3 min (7 steps) on 16 vCPUs (Intel Xeon), summing to 18 min.", "r²SCAN+rVV10 single point with band energies, 3 runs (56 atoms, 12 k-points, bands at 11 k-points): 33 to 49 s each on 16 vCPUs (Intel Xeon), summing to 2.2 min.", "Together these used 5.3 vCPU-hours."]}}